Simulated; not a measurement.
{"material": "amorphous SiO₂/largely crystalline HfO₂ with an oxide layer of 75% Sc and 25% Gd", "family": "dipole layers between amorphous silica and largely crystalline hafnia", "design": {"dopant": "Sc", "codopant": "Gd", "share": 25}, "added_cations_1e14_per_cm2": {"Gd": 1.81, "Sc": 5.44}, "method": "Learned potentials made this structure. NEP89 quenched the two films, and PET-MAD relaxed them, and then, with every mass set to 25 u, melted the middle of the stack at 5000 K, held it at 3200 K for 4.5 ps, cooled it to 1400 K in 9 ps and then to 100 K, and relaxed it. r²SCAN in VASP at 420 eV (PAW, Γ point, dipole correction) then relaxed it for up to 12 steps, towards 0.12 eV/Å. Atoms tagged 0 stayed where the potentials put them, and those tagged 2 moved as one body. A threshold shift is the vacuum step of a blank, which is the same stack with a layer of HfO₂, less this stack's. The learned potential is poor for open 4f shells, so it melted Y in place of Gd, and only the DFT relaxation tells the two apart. There Gd is trivalent, with its 4f electrons held in the core, so their levels are left out of the gap. Our DFT code has no PAW file of Eu, Gd or Yb with 4f in the core, so VASP calculated these cells. The undoped ones are our DFT code's.", "check_against_measurements": "This method missed its check: for six elements, differences between mean shifts were 0.32 V off, where 0.25 was allowed and predicting no change gives 0.44. That supports a large change's direction, and not its size. The other quantities are unchecked. Measured with Gd alone, in other stacks: about −0.35 V from a cap of unknown dose, though +0.11 V without the gate's silicon overlayer (Caraveo-Frescas et al., Applied Physics Letters, 2012). Measured with Sc alone, in other stacks: −0.05 V for a whole film of its oxide, with fixed charge taken out (Adachi et al., ECS Transactions 11(4), 157, 2007).", "limits": "There is no silicon channel, gate metal or fixed charge, and the layer was put at the interface by hand. The potentials have no explicit long-range electrostatics. PET-MAD's energies favour large dipoles more than r²SCAN's do, so it probably exaggerates differences between layers. The slab's free faces can set its gap. The melt's height is fixed by an assumed volume for each oxide, which the added thickness mostly repeats.", "note": "This is one small glass. Its step scatters from glass to glass by 0.6 to 1.2 V, depending on the layer, so only the mean of many is a prediction. A state's shares are of its weight inside VASP's PAW spheres, and another division would give other shares.", "zero_of_the_shifts": "The blank only adds HfO₂ to HfO₂, which should shift nothing, yet its vacuum step lies 0.26 ± 0.05 V from that of the stack with no layer, for an unknown cause. So the zero of these shifts is unsure by about that much, and those from the blank were mostly more negative than the measured ones.", "threshold_shift_of_all_cells_V": {"mean": -0.302, "standard_error": 0.073, "cells": 128, "mean_from_the_stack_with_no_layer": -0.037}, "r2SCAN": {"vacuum_step_hafnia_less_silica_eV": -1.57, "slab_gap_eV": 4.072, "highest_filled_state_shares": {"Si": 0.01, "O": 0.92, "Hf": 0.05, "Sc": 0.02, "Gd": 0.01}, "lowest_empty_state_shares": {"Si": 0.0, "O": 0.13, "Hf": 0.71, "Sc": 0.15, "Gd": 0.01}, "threshold_shift_V": 0.609, "largest_force_left_eV_per_angstrom": 0.118, "dopants": {"Gd": {"effective_coordination_number": 4.1, "oxygen_bond_angstrom": 2.198, "share_of_its_oxygens_on_Si": 0.75, "share_of_its_oxygens_on_Hf": 0.25}, "Sc": {"effective_coordination_number": 5.23, "oxygen_bond_angstrom": 2.111, "share_of_its_oxygens_on_Si": 0.36, "share_of_its_oxygens_on_Hf": 0.68}}, "Si_O_Si_bridges": 41, "oxygens_on_one_Si": 14, "O_O_bonds": 0}, "structure_from_the_learned_potentials": {"cell_angstrom": [10.5, 10.5, 29.0], "elements": "Si O Si O O Si Si O Si O O O O Si O Si O O O O Si O Si O O Si Si Si O O O O Si O O Si O O O Si O O O Si O Si O O O O O O O Si Si O O O O O O O Si Si Si O Si O O Si O O Hf Hf Hf Hf Hf O O O Hf Hf O Hf Hf O O O O O O Hf O O O O O O Hf Hf O Hf O O O O O O Hf O O O Hf O Hf O Hf Hf O O O O O Hf O Hf O O O O O Hf Hf O Hf Hf O O O O O O O O Sc Sc O O O Sc O Sc Sc O O Gd O Gd Sc O O O O O", "tags": "11110010100100000000010111100001010100101010001010110011000111111111001122212222211122112112121211111212111212122212112122121212122112212111212211111111111111111111", "positions_angstrom": [[7.41, 4.837, 9.165], [7.421, 7.573, 14.424], [4.007, 4.236, 13.571], [3.32, 3.017, 14.427], [0.617, 8.298, 5.844], [5.634, 7.336, 8.525], [6.092, 4.326, 11.688], [6.863, 6.361, 8.974], [9.413, 8.608, 16.642], [8.092, 10.269, 7.921], [0.619, 5.64, 5.98], [5.039, 8.047, 9.833], [3.835, 1.949, 5.354], [0.667, 4.243, 6.81], [4.625, 6.351, 7.699], [8.202, 0.136, 6.326], [4.425, 3.103, 7.596], [7.179, 9.641, 5.514], [0.771, 4.534, 8.408], [8.822, 2.155, 8.555], [4.677, 1.736, 8.434], [6.443, 3.923, 10.161], [8.435, 2.931, 7.188], [2.528, 8.727, 9.471], [7.9, 9.683, 12.844], [3.505, 5.832, 11.325], [3.054, 0.896, 10.856], [1.352, 7.004, 6.44], [7.817, 1.752, 6.203], [5.42, 7.312, 5.353], [9.778, 3.491, 6.488], [0.05, 8.964, 10.372], [3.579, 0.453, 5.997], [7.448, 4.469, 12.567], [2.006, 3.444, 6.377], [3.707, 8.56, 10.557], [9.753, 10.49, 5.846], [1.272, 7.04, 8.074], [5.954, 0.816, 12.185], [5.799, 8.831, 5.919], [3.845, 10.01, 11.226], [2.869, 7.014, 5.892], [2.824, 1.585, 12.29], [7.788, 0.97, 8.969], [6.238, 1.427, 8.758], [0.658, 9.84, 6.342], [8.833, 4.904, 9.857], [2.009, 0.063, 5.787], [0.656, 6.425, 10.636], [0.725, 9.852, 7.951], [8.002, 0.501, 10.496], [8.326, 1.748, 12.838], [3.978, 0.544, 7.575], [3.627, 3.347, 6.2], [0.185, 7.881, 11.582], [1.622, 0.566, 10.152], [5.976, 8.555, 7.512], [4.214, 4.76, 5.601], [7.401, 4.099, 7.711], [2.882, 4.886, 12.539], [3.603, 6.654, 18.346], [3.909, 1.834, 9.861], [7.532, 9.144, 14.322], [1.358, 5.87, 9.229], [7.541, 0.58, 12.066], [5.109, 5.618, 11.45], [1.189, 9.654, 9.461], [1.121, 8.482, 12.767], [4.566, 9.791, 5.436], [4.319, 6.324, 6.096], [0.456, 8.45, 16.143], [2.831, 5.47, 9.874], [6.78, 4.498, 22.116], [9.367, 2.745, 23.214], [4.117, 9.747, 23.207], [2.663, 4.796, 18.499], [9.369, 9.745, 23.212], [8.22, 0.998, 23.64], [5.371, 6.246, 21.631], [2.649, 6.247, 21.827], [1.533, 4.498, 22.118], [5.517, 6.062, 19.401], [4.129, 4.63, 19.846], [10.311, 2.748, 19.491], [9.366, 6.244, 23.214], [5.411, 4.501, 23.59], [1.085, 6.115, 17.958], [1.222, 4.496, 19.978], [0.16, 8.0, 23.58], [3.727, 9.431, 18.204], [1.338, 1.033, 20.022], [1.533, 7.998, 22.11], [9.309, 9.779, 17.8], [8.219, 4.498, 23.642], [5.088, 3.408, 12.629], [0.16, 4.493, 23.588], [8.698, 9.542, 15.458], [6.545, 1.04, 20.018], [10.446, 10.057, 19.522], [2.738, 0.93, 18.341], [4.117, 0.945, 19.767], [6.782, 7.993, 22.112], [6.146, 10.191, 17.535], [2.646, 2.75, 21.83], [6.026, 2.514, 17.637], [10.118, 3.721, 13.515], [2.986, 7.999, 15.969], [0.122, 2.74, 21.632], [5.286, 2.754, 19.546], [7.901, 6.244, 21.82], [5.589, 7.811, 16.184], [5.367, 2.756, 21.631], [6.783, 0.998, 22.112], [2.646, 9.748, 21.819], [6.927, 1.188, 16.415], [5.409, 0.999, 23.579], [4.555, 9.509, 16.156], [5.473, 9.902, 19.436], [8.22, 7.991, 23.64], [1.254, 10.092, 17.918], [7.896, 2.75, 21.826], [2.97, 8.002, 23.637], [0.902, 0.622, 14.88], [4.117, 2.749, 23.217], [9.241, 1.147, 19.581], [1.531, 0.998, 22.113], [3.76, 1.02, 16.542], [2.97, 0.996, 23.638], [6.23, 7.98, 19.872], [0.119, 9.749, 21.626], [5.411, 7.998, 23.583], [10.356, 6.028, 19.455], [4.243, 6.345, 16.259], [2.969, 4.501, 23.647], [4.118, 6.248, 23.216], [8.277, 3.245, 14.221], [5.369, 9.744, 21.624], [4.666, 5.338, 14.532], [6.587, 4.445, 19.993], [8.737, 1.896, 15.876], [0.126, 6.243, 21.633], [8.783, 7.248, 17.218], [0.16, 0.993, 23.586], [7.893, 9.745, 21.83], [10.363, 0.822, 16.561], [7.328, 6.426, 16.053], [3.304, 7.408, 11.626], [0.681, 8.057, 19.7], [7.873, 4.707, 15.397], [1.719, 9.179, 14.503], [0.765, 2.23, 17.74], [4.36, 2.938, 16.369], [4.726, 1.119, 13.588], [9.385, 7.239, 12.215], [3.61, 10.01, 14.375], [9.435, 5.202, 11.822], [3.475, 2.871, 18.321], [1.333, 2.332, 13.668], [1.951, 8.079, 17.795], [5.824, 5.62, 17.427], [6.275, 10.159, 14.904], [3.143, 4.631, 16.569], [5.946, 2.239, 15.021], [9.282, 4.428, 19.171]]}, "structure_after_r2SCAN": {"cell_angstrom": [10.5, 10.5, 29.0], "elements": "Si O Si O O Si Si O Si O O O O Si O Si O O O O Si O Si O O Si Si Si O O O O Si O O Si O O O Si O O O Si O Si O O O O O O O Si Si O O O O O O O Si Si Si O Si O O Si O O Hf Hf Hf Hf Hf O O O Hf Hf O Hf Hf O O O O O O Hf O O O O O O Hf Hf O Hf O O O O O O Hf O O O Hf O Hf O Hf Hf O O O O O Hf O Hf O O O O O Hf Hf O Hf Hf O O O O O O O O Sc Sc O O O Sc O Sc Sc O O Gd O Gd Sc O O O O O", "tags": "11110010100100000000010111100001010100101010001010110011000111111111001122212222211122112112121211111212111212122212112122121212122112212111212211111111111111111111", "positions_angstrom": [[7.344, 4.816, 9.164], [7.042, 7.514, 14.314], [3.768, 4.239, 13.477], [2.996, 3.059, 14.296], [0.617, 8.298, 5.844], [5.634, 7.336, 8.525], [5.912, 4.271, 11.628], [6.863, 6.361, 8.974], [9.07, 8.509, 16.51], [8.092, 10.269, 7.921], [0.619, 5.64, 5.98], [5.007, 8.063, 9.814], [3.835, 1.949, 5.354], [0.667, 4.243, 6.81], [4.625, 6.351, 7.699], [8.202, 0.136, 6.326], [4.425, 3.103, 7.596], [7.179, 9.641, 5.514], [0.771, 4.534, 8.408], [8.822, 2.155, 8.555], [4.677, 1.736, 8.434], [6.297, 3.929, 10.097], [8.435, 2.931, 7.188], [2.475, 8.732, 9.515], [7.588, 9.616, 12.751], [3.443, 5.926, 11.313], [2.984, 0.936, 10.789], [1.352, 7.004, 6.44], [7.817, 1.752, 6.203], [5.42, 7.312, 5.353], [9.778, 3.491, 6.488], [-0.072, 8.965, 10.276], [3.579, 0.453, 5.997], [7.262, 4.32, 12.529], [2.006, 3.444, 6.377], [3.697, 8.612, 10.556], [9.753, 10.49, 5.846], [1.272, 7.04, 8.074], [5.941, 1.042, 12.098], [5.799, 8.831, 5.919], [3.843, 10.086, 11.181], [2.869, 7.014, 5.892], [2.708, 1.62, 12.207], [7.788, 0.97, 8.969], [6.238, 1.427, 8.758], [0.658, 9.84, 6.342], [8.748, 4.827, 9.897], [2.009, 0.063, 5.787], [0.547, 6.426, 10.603], [0.725, 9.852, 7.951], [8.002, 0.502, 10.491], [8.401, 1.611, 12.883], [3.978, 0.544, 7.575], [3.627, 3.347, 6.2], [0.024, 7.874, 11.47], [1.547, 0.569, 10.132], [5.976, 8.555, 7.512], [4.214, 4.76, 5.601], [7.401, 4.099, 7.711], [2.716, 5.014, 12.482], [3.187, 6.746, 18.139], [3.858, 1.872, 9.824], [7.179, 9.094, 14.22], [1.309, 5.883, 9.222], [7.483, 0.584, 12.037], [5.032, 5.638, 11.448], [1.134, 9.647, 9.458], [0.978, 8.456, 12.64], [4.566, 9.791, 5.436], [4.319, 6.324, 6.096], [0.117, 8.41, 16.025], [2.79, 5.561, 9.865], [6.205, 4.636, 21.863], [8.792, 2.882, 22.962], [3.542, 9.885, 22.954], [2.192, 4.894, 18.284], [8.794, 9.882, 22.959], [7.645, 1.136, 23.387], [4.796, 6.383, 21.379], [2.074, 6.385, 21.574], [0.958, 4.636, 21.866], [5.002, 6.188, 19.204], [3.632, 4.74, 19.636], [9.885, 2.849, 19.184], [8.791, 6.381, 22.961], [4.836, 4.638, 23.338], [0.677, 6.237, 17.756], [0.721, 4.606, 19.732], [-0.415, 8.137, 23.328], [3.307, 9.521, 18.013], [0.83, 1.174, 19.792], [0.958, 8.136, 21.858], [8.914, 9.642, 17.679], [7.644, 4.636, 23.39], [4.821, 3.404, 12.519], [-0.415, 4.631, 23.336], [8.371, 9.431, 15.33], [6.044, 1.171, 19.797], [10.004, 10.143, 19.314], [2.295, 1.076, 18.085], [3.632, 1.084, 19.525], [6.207, 8.13, 21.86], [5.74, 10.272, 17.382], [2.071, 2.888, 21.578], [5.627, 2.636, 17.472], [9.913, 3.732, 13.558], [2.646, 8.071, 15.796], [-0.453, 2.878, 21.38], [4.802, 2.888, 19.321], [7.326, 6.381, 21.568], [5.228, 7.859, 16.068], [4.792, 2.894, 21.378], [6.208, 1.135, 21.86], [2.071, 9.886, 21.566], [6.526, 1.28, 16.334], [4.834, 1.137, 23.327], [4.216, 9.563, 16.002], [4.971, 10.025, 19.236], [7.645, 8.128, 23.387], [0.836, 10.184, 17.741], [7.321, 2.887, 21.573], [2.395, 8.139, 23.385], [0.572, 0.561, 14.785], [3.542, 2.887, 22.964], [8.817, 1.25, 19.079], [0.956, 1.135, 21.86], [3.429, 1.106, 16.389], [2.395, 1.134, 23.385], [5.727, 8.105, 19.667], [-0.456, 9.886, 21.374], [4.836, 8.136, 23.331], [9.837, 6.142, 19.137], [3.867, 6.414, 16.086], [2.394, 4.639, 23.395], [3.543, 6.386, 22.964], [8.078, 3.199, 14.168], [4.794, 9.881, 21.371], [4.492, 5.245, 14.51], [6.08, 4.58, 19.772], [8.354, 1.858, 15.808], [-0.449, 6.381, 21.381], [8.471, 7.136, 17.139], [-0.415, 1.13, 23.334], [7.318, 9.883, 21.578], [9.974, 0.762, 16.428], [6.945, 6.339, 15.942], [3.309, 7.495, 11.664], [0.297, 8.164, 19.534], [7.647, 4.663, 15.327], [1.442, 9.175, 14.396], [0.438, 2.319, 17.484], [3.995, 3.071, 16.183], [4.548, 1.122, 13.42], [9.19, 7.299, 12.101], [3.306, 10.07, 14.239], [9.284, 5.216, 11.881], [3.042, 3.0, 18.088], [1.041, 2.226, 13.529], [1.576, 8.16, 17.65], [5.384, 5.641, 17.267], [5.959, 10.166, 14.766], [2.708, 4.768, 16.363], [5.621, 2.265, 14.879], [8.859, 4.509, 18.794]]}, "run_times": ["melt and quench of 2 cells with the learned potential PET-MAD, 64 runs (164 atoms): 2,049 to 6,253 s each on 4 vCPUs (AMD EPYC, Intel Xeon).", "r²SCAN relaxation in VASP, 128 runs (164 atoms): 1,185 to 4,456 s each on 16 vCPUs (AMD EPYC, Intel Xeon).", "HSE06 single point in VASP, 4 runs (164 atoms): 1,251 to 1,996 s each on 16 vCPUs (AMD EPYC, Intel Xeon)."]}